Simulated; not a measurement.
{"formula": "MgBeSi2As4", "space_group": "I-4", "property": "relaxed structure and formation energy", "method": {"name": "r²SCAN", "program": "our DFT code", "known_error": "On compounds other than oxides and halides in our tests, it missed measured formation enthalpies by 0.06 eV per atom and volumes by 1.6% on average. Its competing phases and elements may have used one too. Put on one zero, their energies agreed within 0.13 meV per atom in nine of ten, but about one magnetic run in fifty ended in another state."}, "notes": ["A learned potential took the relaxation's first steps, and DFT finished it. No distortion of lower symmetry was looked for, except any that an order of spins or orbitals brings, so the crystal may be unstable against one.", "The hull is built from a list of measured and predicted phases of these elements, in the same method. Most of those were relaxed by a learned potential and then loosely by DFT, which in a few left the potential's cell as it was.", "A label such as Si1 counts that element's sites, in the structure's order.", "The formation energy is relative to hcp Mg, hcp Be, diamond Si and black As (not its usual form).", "Our list of phases has no other structure of this formula, so none was compared.", "The gap in r²SCAN is typically 20 to 30% too narrow, by our tests."], "values": {"formation_energy_eV_per_atom": -0.312, "energy_above_hull_meV_per_atom": 47, "cohesive_energy_eV_per_atom": 3.6, "band_gap_eV": 1.48, "gap_is_direct": true, "least_direct_gap_eV": 1.48, "density_g_per_cm3": 3.82, "volume_Å3_per_atom": 21.15, "magnetic_order": "none", "dimensions_of_bonding": 3, "is_polar": false, "nearest_neighbours_Å": {"Be–As": 2.31, "Si–As": 2.36, "Mg–As": 2.54}, "neighbours": {"Mg": "4 As at 2.54 Å [MgAs₄ tetrahedron]", "Be": "4 As at 2.31 Å [BeAs₄ tetrahedron]", "Si1": "4 As at 2.36 Å [SiAs₄ tetrahedron, angles 104 to 112°]", "Si2": "4 As at 2.38 Å [SiAs₄ tetrahedron, angles 106 to 116°]", "As": "1 Be at 2.31 Å, 2 Si at 2.36 and 2.38 Å and 1 Mg at 2.54 Å"}, "shortest_distances_of_other_pairs_Å": {"Mg–Be": 3.9, "Mg–Si": 3.9, "Be–Si": 3.9, "Si–Si": 3.9}, "lowest_mixture_of_other_formulas": [{"formula": "BeSiAs2", "space_group": "I-42d", "share_of_atoms": 0.5, "formation_energy_eV_per_atom": -0.296, "structure_is_from": "the Materials Project"}, {"formula": "MgSiAs2", "space_group": "I-42d", "share_of_atoms": 0.5, "formation_energy_eV_per_atom": -0.421, "structure_is_from": "the Materials Project"}], "energy_above_that_mixture_meV_per_atom": 47}, "structure": {"cell": {"a": 5.576, "c": 10.884}, "sites": [["Mg", "2a", 0, 0, 0], ["Be", "2c", 0, 0.5, 0.25], ["Si", "2b", 0, 0, 0.5], ["Si", "2d", 0, 0.5, 0.75], ["As", "8g", 0.2299, 0.2408, 0.3665]], "relaxed_in": "r²SCAN", "before_relaxation": {"source": "a calculated one from the Open Quantum Materials Database", "space_group": "I-4", "cell": {"a": 5.617, "c": 10.992}, "sites": [["Mg", "2a", 0, 0, 0], ["Be", "2c", 0, 0.5, 0.25], ["Si", "2b", 0, 0, 0.5], ["Si", "2d", 0, 0.5, 0.75], ["As", "8g", 0.2289, 0.2432, 0.3662]]}}, "repeats": [{"of": "relaxation and ground state", "report": ["VASP relaxed MgBeSi₂As₄ again in r²SCAN, from our DFT code's structure but with its own starting spins, with VASP's own PAW files and energies of the elements. Our DFT code's values are in brackets.", "It has space group I-4, with a = 5.578 Å (5.576 Å), c = 10.877 Å (10.884 Å), and no atom shifted by more than 0.002 Å within the cell.", "Formation energy: −0.312 eV per atom (−0.312).", "Volume: 21.15 Å³ per atom (21.15).", "Gap: 1.48 eV (1.48)."], "run_times": {"this_calculation": ["The learned potential PET-OMat, finite-difference Hessian to precondition DFT's relaxation (8 atoms): 9 s on 4 vCPUs (Intel Xeon)."]}}], "notes_on_the_results": {"notes": ["No moments survive from a start with parallel spins.", "The band gap is direct, at Γ."]}, "run_times": {"relaxation_and_ground_state": ["The learned potential PET-MAD, first guess at the structure, which DFT may not use (8 atoms): 11 s on 4 vCPUs (Intel Xeon).", "Our DFT code, r²SCAN single point, 2 runs (8 atoms): 6 s (4×4×4 k-mesh, spin-polarised) and 14 s (245 k-points) on 4 vCPUs (Intel Xeon).", "Our DFT code, r²SCAN relaxation (8 atoms, 4×4×4 k-mesh, 4 steps): 9 s on 4 vCPUs (AMD EPYC).", "Our DFT code, r²SCAN single point with band energies, 3 runs (8 atoms, 4×4×4 k-mesh): from 4 s (bands at 15 k-points) to 11 s (bands at 28 k-points) on 4 vCPUs (AMD EPYC), summing to 25 s.", "Together these used 4.3 vCPU-minutes."]}}